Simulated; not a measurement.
{"formula": "Hf3TiO8", "space_group": "I-42m", "property": "point defect", "of": {"defect": "Ti vacancy"}, "method": {"name": "r²SCAN supercell at one k-point, searched from several starting structures in PBEsol, corrected for its size, and set against HSE06's band edges", "program": "VASP 6.6.1, with our DFT code for the band edges and the permittivity, and pydefect 0.10.1 for the correction", "known_error": "This sort of defect wasn't checked systematically, but donors' levels deeper than 0.1 eV were 0.4 eV from measured ones on average, and anion vacancies' 0.6 eV; formation energies were 0.5 eV off for Schottky and Frenkel pairs, nearly all in halides, and a like calculation of neutral oxygen vacancies was 0.8 eV off."}, "notes": ["Charges from +4 to −4 were calculated, in a supercell of 60 atoms whose images lie 9.5 Å apart. There, at one mean-value k-point, away from Γ, VASP relaxed 59 defect structures with PBEsol, and then, with r²SCAN, the best at each charge that the defect held. A relaxation stops, often at its first step in the second functional, once it is predicted to gain under 4 meV more in the first or 8 meV in the second, and that gain is counted. One that runs out of steps may have up to 50 meV left. The size correction (after Kumagai and Oba) uses a static permittivity of 17 to 56 by axis.", "At a charge of −2 or above, the vacancy's holes can bond the anions around it in many ways. So further starting structures brought those anions together, or moved one towards the empty site. The most promising new structures, if any, were also relaxed in r²SCAN, and count where it finds them clearly lower. A still lower one isn't ruled out.", "Each charge's spin was chosen at a k-point that splits degenerate levels, and in PBEsol unless another came close there, so a higher one may be the true one. Only the nearest neighbours are listed, so longer bonds may be left out.", "The remaining notes are on the crystal's structure and ground state.", "In a wide-gap oxide of Ti, V, Nb, Ta, Mo or W, the gap in r²SCAN is typically 0 to 15% below the measured edge of absorption, by our tests."], "caution": "Some of these results are doubtful; see the notes after them.", "values": {"stable_charges": null, "transition_levels": null, "formation_energy_with_fermi_level_at_valence_band_top_eV": null, "formation_energy_with_fermi_level_in_mid_gap_eV": null}, "structure": {"cell": {"a": 5.012, "c": 10.408}, "sites": [["Hf", "2a", 0, 0, 0], ["Hf", "4d", 0, 0.5, 0.25], ["Ti", "2b", 0, 0, 0.5], ["O", "8i", 0.208, 0.208, 0.1572], ["O", "8i", 0.2238, 0.2238, 0.4084]], "relaxed_in": "r²SCAN", "starting_structure": "an ordered model of a disordered alloy, made by putting other elements into a structure from the Materials Project or the Crystallography Open Database and relaxing it with the learned potential PET-OMat"}, "ground_state": {"method": "r²SCAN", "program": "our DFT code", "energy_above_hull_meV_per_atom": 35, "magnetic_order": "none"}, "notes_on_the_results": {"notes": ["The band edges are HSE06's, by our DFT code, 5.2 eV apart. Aligned by the mean electrostatic potential, HSE06's valence-band top lies 0.67 eV below r²SCAN's, and its conduction-band bottom 0.64 eV above r²SCAN's, whose gap is 3.84 eV with the supercell's settings. These values leave out spin–orbit coupling, which hardly changes the ground state's gap. Unless it is said below, a deep level stays put while those edges move, so its depth changes by that edge's shift.", "The defect's levels aren't settled, since at a charge of +1 a run didn't finish or didn't settle.", "The study goes on without counting those runs of the defect, so none of the numbers below is settled. That leaves no calculated state at a charge of +1, though one there may be stable. It may lie far lower, so any formation energy below may be far too high, and any charge beyond those that were calculated is a guess. As the Fermi level rises through the gap, the defect's charge goes from +2 to −1, then −2, then −4. (+2/−1) isn't settled: at a charge of +1, a state that holds its electron may be missing. Whatever that state's energy, the charges +2 and 0 cross 1.81 eV above the valence-band top and 3.35 eV below the conduction-band bottom. The charge of −1 may not be stable at all, since the state at a charge of +1 may lie lower. (−1/−2) lies 1.90 eV above the valence-band top and 3.26 eV below the conduction-band bottom. (−2/−4) lies 2.18 eV above the valence-band top and 2.98 eV below the conduction-band bottom. It takes more than one electron at once (negative U), and there the charge −3 lies 0.40 eV higher with its hole self-trapped (and its self-interaction taken out).", "At a charge of −4, its 4 nearest O (at first 1.85 Å away) move about 0.25 Å outwards. At a charge of −2, its 4 nearest O (at first 1.85 Å away) move by up to 0.3 Å outwards and 0.1 Å inwards, and two O have formed a bond of 1.47 Å. At a charge of −1, with one unpaired electron and 88% of the atoms' spin on two O, one O atom nearby moves 1.0 Å, and then has 1 O at 1.33 Å, while one other O atom moves 0.9 Å. At a charge of +2, with two unpaired electrons and 89% of the atoms' spin on four O, its 4 nearest O (at first 1.85 Å away) move about 0.15 Å inwards, and 4 atoms have between them formed 2 O–O bonds of 1.33 Å.", "Formation energy, not settled: 2.93 eV with the Fermi level in mid-gap (1.77 eV at the valence-band top and −7.38 eV at the conduction-band bottom), under the conditions of growth that favour the defect most, with a chemical potential, counted from the element at 0 K, of −7.78 eV for Ti, in equilibrium with O₂ gas at 1000 K and 1 bar and solid TiO₂ from the Materials Project. Under the conditions that favour it least, it costs 5.80 eV more. Where the energy is below zero, the defect would form until it had moved the Fermi level. These energies put the crystal 35 meV per atom above its competing phases of other formulas, so it is taken as level with them, which narrows the chemical potentials' range or fixes them.", "At a charge of −1 the defect can capture an electron from the conduction-band bottom, which frees 3.26 eV. Its luminescence isn't settled, since its levels aren't, so these numbers are only for information. The atoms then move, by 3.7 amu^½ Å in mass-weighted distance, and give 1.34 eV to phonons, so the emission peaks at 1.91 eV. Of that relaxation, 0.39 eV is the correction for the cell's size, mostly for the ions' polarisation beyond it. The motion and its forces are only those within the cell. By the forces that set off that motion, the phonons' mean energy is 92 meV, and so the Huang–Rhys factor is 15. That makes the band 0.83 eV wide at half its height in the cold, and 0.85 eV at 300 K. The two states' parabolas cross 0.68 eV up, which is the classical barrier to capture without light. Any error in HSE06's gap passes into these energies.", "These further numbers aren't settled. States at a charge of +4 and +3 aren't counted, since this method can't put a further, loosely held hole on the same footing as the trapped first one. If they are counted, then by r²SCAN's own states, at +4, +3, +2, 0, −1, −2, −3 and −4, without the trapped one, (+4/+3) lies 0.05 eV above the valence-band top, (+3/+2) lies 0.69 eV above the valence-band top and (+2/−1) lies 1.74 eV above the valence-band top."]}, "run_times": {"this_property": ["Our DFT code, HSE06 single point with band energies (12 atoms, 75 k-points, bands at 5 k-points): 58 s on 16 vCPUs (AMD EPYC).", "Our DFT code, r²SCAN single point with band energies (12 atoms, 147 k-points, bands at 4 k-points): 11 s on 4 vCPUs (AMD EPYC).", "Our DFT code, r²SCAN DFPT Γ-point phonons, permittivity and Born charges with their ground state (12 atoms, 75 k-points, further k-points of its own for the field's response): 20 s on 16 vCPUs (AMD EPYC).", "Our DFT code, r²SCAN DFPT Γ-point phonons with their ground state (12 atoms, 288 k-points): 49 s on 16 vCPUs (AMD EPYC).", "pydefect, finite-size charge corrections, 63 runs: 1 to 6 s each on 4 vCPUs, summing to 2.5 min.", "Its runs, timed or not, include those on the perfect crystal, and any on an element, but not those behind its hull of competing phases."]}}